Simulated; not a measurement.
{"formula": "Ag2PdCr2S6", "space_group": "C2/m", "property": "magnetic ground state among collinear orders", "method": {"name": "r²SCAN", "program": "dft", "known_error": "On insulators without a U in our tests, it told rightly whether a magnet has a net moment or is an antiferromagnet in 124 of 135, missed measured ordered moments by 0.4 μB on average, and gave an order to 9 of 22 that really have none. Its competing phases and elements may have used one too. Put on one zero, their energies agreed within 0.13 meV per atom in nine of ten, but about one magnetic run in fifty ended in another state."}, "notes": ["The moments are spins alone, and a site's is that within a sphere whose radius is about 0.4 of its atom's shortest bond.", "A label such as S2 counts that element's sites, in the structure's order."], "caution": "Some of these results are doubtful; see the notes after them.", "structure": {"cell": {"a": 6.089, "b": 10.389, "c": 7.16, "beta": 96.99}, "sites": [["Ag", "4g", 0, 0.1507, 0], ["Pd", "2c", 0, 0, 0.5], ["Cr", "4h", 0, 0.3426, 0.5], ["S", "4i", 0.3542, 0, 0.6917], ["S", "8j", 0.1403, 0.1678, 0.3223]], "relaxed_in": "r²SCAN", "starting_structure": "a calculated one from the Alexandria database"}, "values": {"magnetic_order": "antiferromagnetic", "kind_of_order_is_decided_in_this_method": true, "net_moment_μB_per_formula_unit": 0.0, "site_moments_μB": {"Cr": [2.66, -2.66], "S2": [0.06, -0.06]}, "list_of_orders": [{"order": "the ground state's order (spins opposed in all of the Cr–Cr pairs at 3.37 Å, none at 3.57 Å and all at 7.16 Å)", "energy_meV_per_magnetic_atom": -16.6}, {"order": "spins opposed in all of the Cr–Cr pairs at 3.37 Å, none at 3.57 Å and none at 7.16 Å", "energy_meV_per_magnetic_atom": -15.8}, {"order": "spins opposed in none of the Cr–Cr pairs at 3.37 Å, half at 3.57 Å and all at 7.16 Å", "energy_meV_per_magnetic_atom": -11.7}, {"order": "spins opposed in none of the Cr–Cr pairs at 3.37 Å, half at 3.57 Å and none at 7.16 Å", "energy_meV_per_magnetic_atom": -11.3}, {"order": "parallel spins", "energy_meV_per_magnetic_atom": 0}]}, "ground_state": {"method": "r²SCAN", "program": "dft", "energy_above_hull_meV_per_atom": 52}, "notes_on_the_results": {"notes": ["By their coarse meshes of k-points, the list's energies can be several meV off.", "Spins are opposed in all of the Cr–Cr pairs at 3.27 Å and in none at 3.60 Å.", "This is the lowest state found from 13 collinear starts. The list's distances and energies, per Cr, are from rougher runs with fewer k-points, on the structure relaxed from parallel spins. With the two compared states relaxed and with the full k-points, this state lies 25 meV per Cr below parallel spins. The list leaves out further states, from −8.4 up.", "Without a U, the gap in r²SCAN of a compound with moments on an open d shell can be several times too narrow."]}}